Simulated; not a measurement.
{"formula": "Hf2BTe", "space_group": "R-3m", "property": "orbital make-up of the electronic states", "method": {"name": "r²SCAN, with Löwdin's projections of the states", "program": "our DFT code", "known_error": "In our tests on 61 crystals, our DFT code and VASP agreed within 0.05 eV on a centre and 1 point on a share nine times in ten, but another choice of orbitals often changes a share by 10 to 60% of itself, and typically moves a centre by 0.1 eV, or by 0.3 for an early metal's d and 0.7 for a metal's p."}, "notes": ["Our DFT code projects the states on free atoms' orbitals, made orthogonal by Löwdin's method, and our own script averages over energy, so counts and shares are approximate.", "A shell's centre is the mean energy of the middle 80% of its filled states, over all its element's atoms, and its marks are the means around their 10% and 90% points. Its count includes its share of the bonds, so a formally empty shell has one too.", "Energies are from the Fermi level, and states are counted down to −17 eV. A shell may have gaps between its marks, so its centre is a mean and needn't be a level. Weight in a distant band can pull a mark far out, and the centre too.", "Densities of states are of both spins, and are converged to about 5%, except beside narrow peaks and in dips. Those at the Fermi level are averaged over about 0.1 eV, so beside a steep edge they take in its tail.", "The rest of the states lies in shells that aren't named, such as most elements' outer s, or in no orbital, as between the atoms. Most metals' empty p shells aren't projected on, so their neighbours' counts and shares take in part of that weight.", "These states are calculated without spin–orbit coupling, which would split Hf 5d and Te 5p."], "structure": {"cell": {"a": 3.626, "c": 19.934}, "sites": [["Hf", "6c", 0, 0, 0.2732], ["B", "3a", 0, 0, 0], ["Te", "3b", 0, 0, 0.5]], "relaxed_in": "r²SCAN", "starting_structure": "a calculated one from the Alexandria database"}, "values": {"filled_shells": {"Hf 5d": {"electrons_per_atom": 2.9, "centre_eV": -2.87, "lower_mark_eV": -7.2, "upper_mark_eV": -0.7}, "B 2p": {"electrons_per_atom": 2.7, "centre_eV": -2.23, "lower_mark_eV": -4.4, "upper_mark_eV": -1.2}, "Te 5s": {"electrons_per_atom": 1.6, "centre_eV": -12.37, "lower_mark_eV": -13.4, "upper_mark_eV": -9.5}, "Te 5p": {"electrons_per_atom": 4.4, "centre_eV": -3.94, "lower_mark_eV": -6.1, "upper_mark_eV": -1.5}}, "states_at_the_fermi_level_per_eV_per_atom": 0.39, "mean_states_per_eV_per_atom_in_ranges_from_the_fermi_level": {"−1.5 to 0 eV": 0.39, "−0.3 to 0 eV": 0.35, "0 to 0.3 eV": 0.44, "0 to 1.5 eV": 0.44}, "shares_at_the_fermi_level_percent": {"Hf 5d": 73, "Te 5p": 11, "B 2p": 10, "Te 5s": 1, "the rest": 5}, "states_at_the_fermi_level_per_eV_per_atom_of_its_element": {"Hf 5d": 0.57, "B 2p": 0.15, "Te 5s": 0.008, "Te 5p": 0.17}}, "ground_state": {"method": "r²SCAN", "program": "our DFT code", "energy_above_hull_meV_per_atom": 66, "magnetic_order": "none"}, "notes_on_the_results": {"notes": ["Within 1.5 eV of the Fermi level the density of states, per eV and atom and averaged over about 0.1 eV, is highest (0.97) at −1.45 eV. Within 1.5 eV of the Fermi level it is lowest (0.22) at −1.10 eV.", "The remaining notes are on the crystal's structure and ground state.", "The crystal lies 66 meV per atom above another structure of this formula, one from our own calculations in space group P6_3/mmc."]}, "run_times": {"this_property": ["Our DFT code, r²SCAN single point with density of states (4 atoms, 11×11×11 k-mesh, 21×21×21 k-mesh for the density of states): 12 s on 16 vCPUs (AMD EPYC)."]}}